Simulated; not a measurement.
{"formula": "Ca5Ga2", "space_group": "Ibam", "property": "Bader charges", "method": {"name": "r²SCAN, with Bader's analysis of the density", "program": "our DFT code", "known_error": "In our tests on over 100 crystals, our DFT code's and VASP's mean charges of an element differed by 0.01 e in the median, and by about 0.3 e at most, in perchlorates, where our DFT code's match a calculation with all the electrons."}, "notes": ["A Bader charge is not an oxidation state: in a salt it's usually smaller, and in an alloy it also counts how the atoms share the space.", "Our own script averages the atoms' charges, and gives any maximum of the density on a bond between two like atoms of a non-metal or metalloid to those atoms.", "Electrons between the atoms, as in an electride, count as an atom's unless the density has a maximum there."], "values": {"mean_charges_e": {"Ca": 1.2, "Ga": -3.0}, "mean_basin_volumes_Å3": {"Ca": 18.3, "Ga": 59.8}}, "structure": {"cell": {"a": 7.597, "b": 15.709, "c": 7.069}, "sites": [["Ca", "4a", 0, 0, 0.25], ["Ca", "8g", 0, 0.2309, 0.25], ["Ca", "8j", 0.1434, 0.4174, 0], ["Ga", "8j", 0.2508, 0.6218, 0]], "relaxed_in": "r²SCAN", "starting_structure": "a calculated one from the Alexandria database"}, "ground_state": {"method": "r²SCAN", "program": "our DFT code", "energy_above_hull_meV_per_atom": 28, "magnetic_order": "none"}, "run_times": {"this_property": ["Our DFT code, r²SCAN single point with Bader charges (14 atoms, 240 k-points): 14 s on 16 vCPUs (AMD EPYC)."]}}